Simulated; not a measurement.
{"formula": "Zr4C2Bi", "space_group": "R-3m", "property": "magnetic moments under pressure", "method": {"name": "r²SCAN, from cells of slightly less and more volume with the shape and atoms relaxed, at 0 K", "program": "dft", "known_error": "In our tests of r²SCAN on three strongly magnetic metals, the net moment's fall with pressure was within 12% of the measured one in two of them, but three times too small in YFe₂, and in 29 crystals whose d ln m/d ln V was 1 or more, another meta-GGA found no magnetic order in half, and typically differed by a factor of two in the rest."}, "notes": ["The values leave out spin–orbit coupling."], "caution": "Some of these results are doubtful; see the notes after them.", "values": {"log_moment_slope_with_log_volume": 2.9, "hydrostatic_bulk_modulus_GPa": 122}, "structure": {"cell": {"a": 3.411, "c": 38.128}, "sites": [["Zr", "6c", 0, 0, 0.1296], ["Zr", "6c", 0, 0, 0.268], ["C", "6c", 0, 0, 0.4292], ["Bi", "3a", 0, 0, 0]], "relaxed_in": "r²SCAN", "starting_structure": "a calculated one from the Alexandria database"}, "ground_state": {"method": "r²SCAN", "program": "dft", "energy_above_hull_meV_per_atom": 95, "magnetic_order": "ferromagnetic", "kind_of_order_is_decided_in_this_method": false}, "notes_on_the_results": {"notes": ["With 2% less and more volume (steps of 0.02 in ln V), and the shape and atoms relaxed, in the same magnetic order, the pressure changes by +2.54 and −2.32 GPa, which is a bulk modulus of 122 GPa. Each 1% of volume changes a by 0.28% and c by 0.43%.", "The integral of the spin density's size, which is 0.08 μB per atom, changes by −6.53% when squeezed and by +5.06% when stretched, so d ln m/d ln V is 2.90. The net moment changes by −0.054 and +0.043 μB per formula unit.", "Its elastic constants didn't settle whether the structure is mechanically stable, and these results are for it with its symmetry kept.", "The remaining notes are on the crystal's structure and ground state.", "The magnetic order is undecided, since a rougher run with opposed spins, which are slight within the atomic spheres, ended near or below parallel spins and wasn't followed up. DFT often gives a metal weak moments that the real one lacks, so this one's may not be real."]}, "run_times": {"this_property": ["r²SCAN relaxation in a fixed cell, 5 runs (7 atoms, 675 k-points, spin-polarised): from 14 s (2 steps) to 35 s (4 steps) on 16 vCPUs (Intel Xeon), summing to 1.9 min."]}}